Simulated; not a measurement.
{"formula": "Ag2BeSiSe4", "space_group": "I-4", "property": "point defect", "of": {"defect": "Si on Be's site"}, "method": {"name": "r²SCAN supercell at one k-point, searched from several starting structures in PBEsol, corrected for its size, and set against HSE06's band edges", "program": "VASP 6.6.1, with our DFT code for the band edges and the permittivity, and pydefect 0.10.1 for the correction", "known_error": "This sort of defect wasn't checked systematically, but donors' levels deeper than 0.1 eV were 0.4 eV from measured ones on average, and anion vacancies' 0.6 eV; formation energies were 0.5 eV off for Schottky and Frenkel pairs, nearly all in halides, and a like calculation of neutral oxygen vacancies was 0.8 eV off."}, "notes": ["Charges from +2 to −2 were calculated, in a supercell of 48 atoms whose images lie 10.7 Å apart. There, at one mean-value k-point, away from Γ, VASP relaxed 17 defect structures with PBEsol, and then, with r²SCAN, the best at each charge that the defect held. A relaxation stops, often at its first step in the second functional, once it is predicted to gain under 4 meV more in the first or 8 meV in the second, and that gain is counted. One that runs out of steps may have up to 50 meV left. The size correction (after Kumagai and Oba) uses a static permittivity of 8.9 to 9.6 by axis.", "The remaining notes are on the crystal's structure and ground state.", "r²SCAN puts Cu's and Ag's filled d levels too high, so such a compound's gap is typically 0.6 to 1.1 eV too narrow, and can close."], "caution": "Some of these results are doubtful; see the notes after them.", "structure": {"cell": {"a": 5.907, "c": 10.243}, "sites": [["Ag", "2a", 0, 0, 0], ["Ag", "2c", 0, 0.5, 0.25], ["Be", "2b", 0, 0, 0.5], ["Si", "2d", 0, 0.5, 0.75], ["Se", "8g", 0.1946, 0.2484, 0.6219]], "relaxed_in": "r²SCAN", "starting_structure": "a calculated one from the Alexandria database"}, "values": {"host_band_gap_eV": 2.44, "stable_charges": [2, 0], "transition_levels": [{"charges": "+2/0", "above_valence_band_eV": 1.23, "below_conduction_band_eV": 1.21}], "formation_energy_with_fermi_level_at_valence_band_top_eV": {"+2": -0.61, "+1": 0.94, "0": 1.85, "-1": 4.37, "-2": 6.79}, "formation_energy_with_fermi_level_in_mid_gap_eV": 1.83, "growth_for_these_energies": {"favours_the_defect": "most", "chemical_potentials_from_elements_at_0_K_eV": {"Si": -0.49, "Be": -1.34}, "in_equilibrium_with": ["the phases into which the crystal would decompose, in its place", "elemental Ag", "solid BeSe from the Materials Project", "solid Ag₈SiSe₆ from Alexandria", "solid SiSe₂ (structure by analogy)"]}, "opposite_growth": {"chemical_potentials_from_elements_at_0_K_eV": {"Si": -1.58, "Be": -1.88}, "in_equilibrium_with": ["the phases into which the crystal would decompose, in its place", "elemental Se", "solid BeSe from the Materials Project", "solid SiSe₂ (structure by analogy)"], "adds_to_formation_energy_eV": 0.54}, "capture_of_a_carrier": {"charge_before": 1, "captures": "electron", "zero_phonon_line_eV": 1.54, "relaxation_energy_eV": 1.22, "mean_phonon_energy_meV": null, "huang_rhys_factor": null, "classical_barrier_to_nonradiative_capture_eV": null, "emission_peak_if_radiative_eV": null, "emission_width_at_300_K_eV": null}}, "ground_state": {"method": "r²SCAN", "program": "our DFT code", "energy_above_hull_meV_per_atom": 17, "magnetic_order": "none"}, "notes_on_the_results": {"notes": ["Aligned by the mean electrostatic potential, HSE06's valence-band top lies 0.39 eV below r²SCAN's, and its conduction-band bottom 0.17 eV above r²SCAN's, whose gap is 1.87 eV with the supercell's settings. Unless it is said below, a deep level stays put while those edges move, so its depth changes by that edge's shift.", "The level (+2/0) takes more than one electron at once (negative U), and there the charge +1 lies 0.32 eV higher. No negative state was found to be stable in the gap (though the crossing (0/−2) lies only 0.03 eV inside the conduction band).", "At a charge of +2, it has 4 Se at 2.30 Å, where Be had 4 Se at 2.24 Å. At a charge of 0, it has 3 Se at 2.44 to 2.49 Å and 2 Ag at 2.62 to 2.77 Å, where Be had 4 Se at 2.24 Å (of which 1 Se is now 3.90 Å away), and lies 1.8 Å off the site.", "At a charge of −2 it or the atoms near it can rearrange, but the best such structure that was found misses being stable by 0.06 eV where it comes nearest: it has 1 Si at 2.35 Å, 2 Se at 2.51 Å and 2 Ag at 2.53 to 2.77 Å, where Be had 4 Se at 2.24 Å (of which 2 Se are now 2.94 to 4.10 Å away), and lies 1.9 Å off the site.", "These energies put the crystal 17 meV per atom above its competing phases of other formulas, which is within the functional's error, so it is taken as level with them, which narrows the chemical potentials' range or fixes them.", "At a charge of +1 the defect can capture an electron from the conduction-band bottom, which frees 1.54 eV. The atoms then rearrange, by 14.2 amu^½ Å in mass-weighted distance, and give 1.22 eV to phonons, so the emission peaks at 0.32 eV. Of that relaxation, 0.07 eV is the correction for the cell's size, mostly for the ions' polarisation beyond it. The motion and its forces are only those within the cell. An atom moves by 1.5 Å or more, so that distance is too long if a like site lies nearer. By the forces that set off that motion, the phonons' mean energy is 15 meV, and so the Huang–Rhys factor is 84. That makes the band 0.31 eV wide at half its height in the cold, and 0.60 eV at 300 K. The two states' parabolas cross 0.02 eV up, which is the classical barrier to capture without light. Any error in HSE06's gap passes into these energies. This capture is at the level (+1/0), 0.90 eV above the valence-band top and 1.54 eV below the conduction-band bottom. That isn't among the levels above, since the state at a charge of +1 misses being stable by 0.32 eV where it comes nearest. In that state, with one unpaired electron and 61% of the atoms' spin on one Si and two Se, it has 4 Se at 2.40 to 2.47 Å, where Be had 4 Se at 2.24 Å. One pair of parabolas doesn't describe so long a move, so the phonons' energy, the Huang–Rhys factor and the barrier can't be trusted. By these energies so much of what the capture frees goes to phonons that it would hardly give light, so its peak and width are only for information. In our tests in GaN, this method's emission peaks were 0.15 to 0.9 eV too low.", "At a charge of −2 at least one starting structure didn't settle, or rearranged the whole cell, and is left out.", "With the Fermi level less than 0.30 eV above the valence-band top its energy is below zero, so it would form until it had pushed the Fermi level back.", "Only the nearest neighbours are listed, so longer bonds may be left out. HSE06 often makes so wide a gap too narrow, by a few tenths of an eV or, in the widest, by over 2 eV, so levels may lie further from one edge or both than is given, and one just inside the true gap may be missed. The edges' error also passes into the formation energies of charged states, and of those with a shallow or localised carrier."]}, "run_times": {"this_property": ["Our DFT code, r²SCAN single point (8 atoms, 4×4×4 k-mesh): 11 s on 4 vCPUs (AMD EPYC).", "Our DFT code, HSE06 single point with band energies (8 atoms, 4×4×4 k-mesh, bands at 2 k-points): 35 s on 16 vCPUs (AMD EPYC).", "Our DFT code, r²SCAN single point with band energies (8 atoms, 5×5×5 k-mesh, bands at 4 k-points): 9 s on 4 vCPUs (AMD EPYC).", "Our DFT code, r²SCAN DFPT Γ-point phonons, permittivity and Born charges with their ground state (8 atoms, 5×5×5 k-mesh, further k-points of its own for the field's response): 58 s on 16 vCPUs (AMD EPYC).", "pydefect, finite-size charge corrections, 18 runs: 2 to 3 s each on 4 vCPUs (AMD EPYC), summing to 46 s.", "Its runs, timed or not, include those on the perfect crystal, and any on an element, but not those behind its hull of competing phases."]}}